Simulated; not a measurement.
{"subject": "Segregation of Al to the coincidence interface of Cu(111) with Ti(0001)", "series": ["Guests at the coincidence interface of Cu(111) with Ti(0001), in which the guest changes", "Al at the interfaces of Cu (fcc), in which the other material or the faces that meet changes"], "method": "Plane-wave PAW r²SCAN, at a cutoff of 450 eV, with no spin–orbit coupling, zero-point energy or entropy. The periodic cell has 120 sites and one guest for every 0.66 nm² of the interface, 8.8 Å from its images. Its size is fixed, and its second interface, whose atoms are held, is 14.7 Å away across the Cu. The learned potential PET-MAD proposed forms at the interface from 19 starts. r²SCAN relaxed 6 of those forms, mostly the likeliest to be lowest. The perfect crystal, in a cell of 108 sites, was searched likewise. The starts had the guest both on sites and in holes, and an atom that it replaces goes to the perfect crystal. A guest beside a vacancy wasn't tried, and a large one may lie lower there. Nor was it tried on the sites of the Ti or inside that, where it may lie lower. Relaxations ran to 0.015 eV/Å, looser than the program's default, on 6 k-points with a Gaussian smearing of 0.25 eV. Each energy is a single point on 35 k-points, at a smearing of 0.15 eV, with a search for lower electronic states, extrapolated to no smearing. In those the program solves a few k-points and interpolates to the rest, which isn't its default, and the search's trials take a coarser mesh. The other cells' meshes are about as dense. The other methods are such single points on r²SCAN's lowest structures, scaled to their own volume of Cu: PBEsol (360 eV, lengths × 0.9964) and RPBE (360 eV, lengths × 1.0269). Neighbours are an element's atoms up to 1.25 times as far as its nearest. A Bader charge is left out where the program warned that the basins are ill-defined. A segregation energy is a form's energy less that of the guest's lowest form in the perfect crystal, so a negative one means that the interface binds it. Whether the guest would dissolve or precipitate isn't tested.", "known_errors": "In our tests on 6 cases at interfaces, twice the area moved the lowest segregation energy by 0.04 eV on average (8% of the mean size, and at most 0.11 eV), and the change in the work of separation by 0.07 eV on average (8% of the mean size, and at most 0.18 eV). Harder searches on other potentials found a form over 0.05 eV lower, in the bulk or at the interface, in none of 20 random cases, and on the faces in 4 of 20. None of those tests had a compound wire or SiO2. ", "lab_check": "Too few measurements could be compared to pass or fail our segregation energies at interfaces. Against the only one, a loosely measured enthalpy at Al's interface with Al₂O₃, r²SCAN bound the guest too weakly, by 57% of the measured size.", "clean_interface": {"method": "r²SCAN", "surface_cells_of_wire_and_partner": [4, 3], "angle_between_their_shortest_lattice_vectors_deg": 30.0, "wire_strain_percent": 0, "partner_principal_strains_percent": [-0.6, -0.6], "wire_thickness_A": 14.7, "partner_thickness_A": 9.2, "wire_atoms_in_a_full_layer": 12, "wire_atoms_added_at_the_interface": 0, "wires_outer_layers": [{"atoms": 12, "spacing_from_the_partners_first_layer_A": 2.27}], "pairs_across_the_interface": {"Cu-Ti": {"shortest_A": 2.49, "within_3.5_A": {"pairs_per_nm2": 54.2, "mean_A": 2.88}}}, "work_of_separation_J_m2": 3.37, "work_of_parting_one_layer_within_the_wire_J_m2": 2.93, "found_by": "learned potentials' searches over translations and the number of the wire's atoms, with the lowest forms relaxed in r²SCAN. The orientation and termination were chosen, and the interface was kept sharp."}, "in_the_perfect_crystal": [{"form": "in place of Cu", "r²SCAN": {"site_without_the_guest": {"neighbours": "12 Cu at a mean 2.53 Å", "Voronoi_volume_A3": 11.4}, "guest_to_neighbours_A": {"Cu": [2.54, 2.54, 2.54, 2.54, 2.54, 2.54, 2.54, 2.54, 2.54, 2.54, 2.55, 2.55]}, "guest_Voronoi_volume_A3": 11.7, "largest_move_of_the_host_A": 0.02, "guest_Bader_charge_e": 1.75, "guest_Hirshfeld_moment_muB": 0.0}, "PBEsol": {"guest_Hirshfeld_moment_muB": 0.0}, "RPBE": {"guest_Hirshfeld_moment_muB": 0.0}}], "at_the_interface": [{"form": "in place of Cu, 1.1 Å from the plane", "such_places_per_nm2": 4.52, "r²SCAN": {"site_without_the_guest": {"neighbours": "9 Cu at a mean 2.55 Å and 3 Ti at a mean 2.75 Å", "Voronoi_volume_A3": 12.3}, "guest_to_neighbours_A": {"Cu": [2.43, 2.43, 2.43, 2.56, 2.56, 2.56, 2.65, 2.65, 2.65], "Ti": [2.82, 2.83, 2.83]}, "guest_Voronoi_volume_A3": 12.5, "largest_move_of_the_host_A": 0.04, "guest_Hirshfeld_moment_muB": 0.0, "segregation_energy_eV": -0.02}, "PBEsol": {"guest_Hirshfeld_moment_muB": 0.0}, "RPBE": {"guest_Hirshfeld_moment_muB": 0.0}}, {"form": "in place of Cu, 3.2 Å from the plane (the tightest site)", "such_places_per_nm2": 13.55, "r²SCAN": {"site_without_the_guest": {"neighbours": "12 Cu at a mean 2.54 Å", "Voronoi_volume_A3": 11.5}, "guest_to_neighbours_A": {"Cu": [2.52, 2.52, 2.53, 2.53, 2.55, 2.55, 2.55, 2.56, 2.56, 2.57, 2.6, 2.61]}, "guest_Voronoi_volume_A3": 11.8, "largest_move_of_the_host_A": 0.04, "guest_Hirshfeld_moment_muB": 0.0, "segregation_energy_eV": 0.0}}, {"form": "in place of Cu, 3.2 Å from the plane", "such_places_per_nm2": 4.52, "r²SCAN": {"site_without_the_guest": {"neighbours": "12 Cu at a mean 2.53 Å", "Voronoi_volume_A3": 11.5}, "guest_to_neighbours_A": {"Cu": [2.52, 2.52, 2.52, 2.55, 2.55, 2.56, 2.56, 2.56, 2.56, 2.56, 2.57, 2.57]}, "guest_Voronoi_volume_A3": 11.7, "largest_move_of_the_host_A": 0.04, "guest_Bader_charge_e": 1.71, "guest_Hirshfeld_moment_muB": 0.0, "segregation_energy_eV": 0.01}}, {"form": "in place of Cu, 1.1 Å from the plane (the roomiest site)", "such_places_per_nm2": 13.55, "r²SCAN": {"site_without_the_guest": {"neighbours": "9 Cu at a mean 2.54 Å and 1 Ti at a mean 2.49 Å", "Voronoi_volume_A3": 12.5}, "guest_to_neighbours_A": {"Cu": [2.44, 2.5, 2.52, 2.53, 2.56, 2.58, 2.59, 2.6, 2.63], "Ti": [2.68, 3.03, 3.04]}, "guest_Voronoi_volume_A3": 12.9, "largest_move_of_the_host_A": 0.15, "guest_Hirshfeld_moment_muB": 0.0, "segregation_energy_eV": 0.08}}, {"form": "near a site of Cu, whose atom it has pushed into a hole, 1.1 Å from the plane", "such_places_per_nm2": 13.55, "r²SCAN": {"site_without_the_guest": {"neighbours": "9 Cu at a mean 2.54 Å and 1 Ti at a mean 2.49 Å", "Voronoi_volume_A3": 12.5}, "guest_off_that_site_A": 0.9, "guest_to_neighbours_A": {"Cu": [2.35, 2.37, 2.38, 2.43, 2.44, 2.57, 2.66, 2.67, 2.9], "Ti": [2.76, 2.87, 3.36, 3.37]}, "guest_Voronoi_volume_A3": 12.4, "largest_move_of_the_host_but_for_the_pushed_atom_A": 0.96, "guest_Hirshfeld_moment_muB": 0.0, "segregation_energy_eV": 1.3}}, {"form": "on a site of Cu, whose atom it has pushed into a hole, 1.1 Å from the plane", "such_places_per_nm2": 4.52, "r²SCAN": {"site_without_the_guest": {"neighbours": "9 Cu at a mean 2.55 Å and 3 Ti at a mean 2.75 Å", "Voronoi_volume_A3": 12.3}, "guest_off_that_site_A": 0.54, "guest_to_neighbours_A": {"Cu": [2.34, 2.37, 2.4, 2.44, 2.5, 2.53, 2.54, 2.61, 2.87], "Ti": [2.73, 2.96, 3.16]}, "guest_Voronoi_volume_A3": 12.2, "largest_move_of_the_host_but_for_the_pushed_atom_A": 0.98, "guest_Hirshfeld_moment_muB": 0.0, "segregation_energy_eV": 1.34}}], "lowest_form": {"segregation_energy_eV": {"r²SCAN": -0.02, "PBEsol": 0.01, "RPBE": -0.02}, "agreement": "In r²SCAN, PBEsol and RPBE the value is within 0.05 eV of zero."}, "cohesion": {"method": "The cell is parted between its two materials by 13 Å of vacuum, with a dipole correction, and relaxed. The change in the work of separation is the guest's energy on the faces less that in its lowest form at the interface (Rice and Wang's measure), so a positive one strengthens it and a negative one embrittles it. This is ideal brittle parting, with no plasticity, and it matters only as far as the guest gathers there. r²SCAN relaxed 5 of the potential's forms on the faces. The two materials stay joined at the cell's second interface.", "lab_check": "This sort missed its lab check, of the sign of a guest's effect on adhesion. With the guest in the lowest form that counted on either face, r²SCAN (in some cases r²SCAN+rVV10) had the right sign in 12 of 13 cases where it lowers a measured adhesion, and in 6 of 11 where it raises one (3 of 11 before we found values on oxides' faces unsound, and stopped counting them). With the guest kept on the wire's face those were 9 of 13 and 9 of 11. Most of the measurements are loose, and a bare face can be far more reactive than a real one.", "doubts": ["Some of these results are doubtful; see the notes after them."], "with_the_guest_on_the_face_of_the_wire": {"form": "in place of Cu, 0.2 Å beyond the outermost plane of the face of Cu", "r²SCAN": {"site_without_the_guest": {"neighbours": "9 Cu at a mean 2.52 Å"}, "guest_to_neighbours_A": {"Cu": [2.54, 2.54, 2.54, 2.54, 2.54, 2.54, 2.63, 2.63, 2.63]}, "largest_move_of_the_host_A": 0.04, "guest_Bader_charge_e": 1.37, "guest_Hirshfeld_moment_muB": 0.0, "change_in_work_function_eV": 0.0, "segregation_energy_eV": -0.18}, "PBEsol": {"guest_Hirshfeld_moment_muB": 0.0}, "RPBE": {"guest_Hirshfeld_moment_muB": 0.0}, "change_in_work_of_separation_eV_per_guest": {"r²SCAN": -0.16, "PBEsol": -0.2, "RPBE": -0.01}, "at_this_coverage": {"r²SCAN": {"J_m2": -0.04, "percent_of_the_clean_work": -1.1}}, "agreement": "In r²SCAN and PBEsol it lowers the work of separation of the interface. In RPBE the value is within 0.05 eV of zero. They span 0.19 eV, or 95% of the largest."}, "with_the_guest_on_the_face_of_the_other_material": {"form": "added, 1.9 Å beyond the outermost plane of the face of Ti", "r²SCAN": {"guest_to_neighbours_A": {"Ti": [2.41]}, "largest_move_of_the_host_A": 0.5, "guest_Hirshfeld_moment_muB": 0.24, "change_in_work_function_eV": 0.13, "segregation_energy_eV": 0.75}, "PBEsol": {"guest_Hirshfeld_moment_muB": 0.01}, "RPBE": {"guest_Hirshfeld_moment_muB": 0.07}, "change_in_work_of_separation_eV_per_guest": {"r²SCAN": 0.77, "PBEsol": 0.75, "RPBE": 0.84}, "at_this_coverage": {"r²SCAN": {"J_m2": 0.19, "percent_of_the_clean_work": 5.5}}, "agreement": "The methods agree on the sign. In r²SCAN, PBEsol and RPBE it raises the work of this parting, which isn't the easiest. They span 0.09 eV, or 11% of the largest."}, "notes_on_the_results": {"doubts": ["In r²SCAN, PBEsol and RPBE, on the faces, the cell without the guest is magnetic, and the guest can change its moments.", "The clean Cu parts more easily within itself, so this isn't where the joint would break, and its own atoms may also gain by staying on the other face."]}}, "structure": {"about": "The lowest form at the interface, relaxed in r²SCAN, in Å, from the guest outwards. The interface is normal to z.", "cell": [[7.585, 4.379, 0.0], [-7.585, 4.379, 0.0], [0.0, 0.0, 23.902]], "atoms": "Al 0.00 0.00 0.00; Cu -1.22 -2.10 -0.01; Cu 2.43 0.01 -0.01; Cu -1.22 2.11 -0.01; Cu 0.02 -1.47 -2.10; Cu -1.28 0.71 -2.10; Cu 1.26 0.75 -2.10; Cu -2.65 0.00 0.01; Cu 1.32 2.30 0.01; Cu 1.33 -2.29 0.00; Ti 0.82 1.40 2.31; Ti -1.63 -0.01 2.31; Ti 0.81 -1.43 2.31; Cu -2.53 -1.46 -2.09; Cu 2.53 -1.46 -2.09; Cu 0.00 2.92 -2.09; Ti -1.71 2.96 2.29; Ti 3.42 -0.02 2.29; Ti -1.72 -2.98 2.29; Cu 3.85 -2.09 -0.01; Cu -1.28 -3.64 -2.09; Cu -2.51 2.93 -2.09; Cu 3.85 2.09 -0.01; Cu 3.79 0.71 -2.09; Cu 0.00 1.46 -4.16; Cu -3.81 0.75 -2.08; Cu -1.26 -0.73 -4.16; Cu 1.27 -0.73 -4.16; Ti 0.00 -0.01 4.59; Ti -4.24 1.41 2.28; Ti -4.24 -1.43 2.28; Cu -5.06 0.00 0.06; Cu 5.06 0.00 0.07; Cu 2.53 1.46 -4.15; Cu 0.00 -2.92 -4.15; Cu -2.53 1.46 -4.15; Ti -0.01 2.91 4.51; Ti 2.53 1.45 4.51; Ti -2.54 1.46 4.51; Ti 2.52 -1.47 4.51; Ti -0.01 -2.94 4.51; Ti -2.54 -1.48 4.51; Cu -5.03 -1.45 -2.08; Cu 1.27 3.64 -4.15; Cu -3.79 -0.73 -4.15; Cu 2.52 -2.92 -4.15; Cu -1.26 3.65 -4.15; Cu 3.79 -0.73 -4.15; Cu 0.00 0.00 -6.22; Cu -6.32 0.70 -2.08; Cu 5.06 1.46 -4.15; Cu 1.26 2.18 -6.21; Cu 2.53 0.00 -6.21; Cu -1.27 2.19 -6.22; Cu -2.53 0.00 -6.21; Cu 1.26 -2.19 -6.22; Cu -1.26 -2.20 -6.21; Ti -5.06 -0.01 4.55; Ti 5.05 -0.01 4.56; Ti -6.69 -0.02 2.28; Ti 0.84 1.44 6.94; Ti -1.68 -0.01 6.94; Ti 0.84 -1.47 6.94; Cu 7.47 0.00 -0.01; Cu 3.79 2.19 -6.21; Cu 0.00 4.38 -6.21; Cu -3.80 2.19 -6.21; Ti -1.69 2.91 6.94; Ti 3.38 -0.01 6.94; Ti -1.69 -2.94 6.94; Cu -5.06 0.00 -6.21; Cu 5.05 0.00 -6.22; Ti -4.22 1.44 6.94; Ti -4.22 -1.47 6.94; Cu 1.26 0.73 -8.28; Cu -1.27 0.73 -8.28; Cu 0.00 -1.47 -8.28; Cu 0.00 2.91 -8.26; Cu 2.52 -1.46 -8.26; Cu -2.53 -1.46 -8.26; Cu 2.53 2.91 -8.28; Cu 3.79 0.73 -8.28; Cu -2.53 2.91 -8.28; Cu -3.80 0.73 -8.28; Ti 0.00 -0.01 9.18; Ti 2.52 1.45 9.17; Ti 0.00 2.91 9.17; Ti -2.53 1.45 9.17; Ti 2.52 -1.47 9.17; Ti 0.00 -2.93 9.17; Ti -2.53 -1.47 9.17; Ti -6.73 -0.01 6.94; Cu 0.00 1.47 -10.33; Cu 1.28 -0.75 -10.33; Cu -1.29 -0.75 -10.33; Cu 6.32 0.72 -8.28; Cu -6.33 0.72 -8.28; Ti 5.05 -0.01 9.18; Ti -5.06 -0.01 9.18; Cu 2.52 1.45 -10.37; Cu -2.53 1.45 -10.37; Cu 0.00 -2.93 -10.37; Cu 1.24 3.63 -10.33; Cu -1.25 3.63 -10.33; Cu 3.77 -0.75 -10.33; Cu 2.52 -2.91 -10.33; Cu -3.78 -0.75 -10.33; Cu -2.53 -2.91 -10.33; Cu 0.00 -0.01 11.62; Cu -1.26 2.18 11.41; Cu 2.52 -0.01 11.41; Cu 1.26 2.19 11.41; Cu -1.27 -2.19 11.41; Cu -2.54 -0.01 11.41; Cu 1.26 -2.20 11.41; Cu -0.01 4.37 11.41; Cu 3.79 2.18 11.41; Cu 3.79 -2.19 11.41; Cu 5.05 -0.01 11.62; Cu -5.06 -0.01 11.62"}, "run_times": ["relaxations with the learned potential PET-MAD, which propose the guest's sites, 3 runs (108 to 120 atoms): 54 to 271 s each on 16 vCPUs (AMD EPYC, Intel Xeon).", "r²SCAN relaxation, 14 runs (108 to 121 atoms): 95 to 1,437 s each on 8 vCPUs (AMD EPYC, Intel Xeon).", "r²SCAN single point, with a search for lower electronic states, in the DFT code, 3 runs (108 to 120 atoms): 354 to 1,840 s each on 16 vCPUs (AMD EPYC, Intel Xeon).", "r²SCAN single point, with a search for lower electronic states, in the DFT code, 9 runs (108 to 121 atoms): 31 to 142 s each on one H200.", "PBEsol stresses of the perfect crystal, for its lattice, in the DFT code (1 atoms): 4 s on 16 vCPUs (AMD EPYC).", "PBEsol single point, with a search for lower electronic states, in the DFT code, 2 runs (108 atoms): 319 to 424 s each on 8 vCPUs (AMD EPYC).", "RPBE stresses of the perfect crystal, for its lattice, in the DFT code (1 atoms): 5 s on 16 vCPUs (AMD EPYC).", "RPBE single point, with a search for lower electronic states, in the DFT code, 2 runs (108 atoms): 466 to 614 s each on 8 vCPUs (AMD EPYC).", "PBEsol single point, with a search for lower electronic states, in the DFT code, 5 runs (120 to 121 atoms): 21 to 61 s each on one H200.", "RPBE single point, with a search for lower electronic states, in the DFT code, 5 runs (120 to 121 atoms): 23 to 83 s each on one H200.", "r²SCAN relaxation, 10 runs (120 to 121 atoms): 19 to 69 s each on one H200."]}